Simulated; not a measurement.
{"formula": "AgAlS2", "space_group": "P3m1", "property": "surface energy and band edges", "of": {"face": "(1 0 -1 1)", "terminations": ["S, with Al at 0.42 Å beneath it as cut", "Ag, with S at 0.20 Å beneath it as cut"]}, "method": {"name": "r²SCAN on a slab", "program": "dft"}, "notes": ["The cut breaks 7.6 Al–S (2.38 to 2.46 Å) and 3.8 Ag–S (2.71 Å) bonds per nm², for the two new faces together.", "The slab's two sides differ, so its energy and stress are their means, and any pair of numbers is in the order of the terminations.", "The slab is bare and stoichiometric. A learned potential (PET-OMat) chose its cut.", "The remaining notes are on the crystal's structure and ground state.", "The measured crystal that matches it was made under high pressure, and may be only metastable at normal pressure.", "A real form can lie above another if it is made at high pressure or temperature. DFT can also misrank two forms, as r²SCAN puts rutile above anatase, and hcp Co above bcc.", "r²SCAN puts Cu's and Ag's filled d levels too high, so such a compound's gap is typically 0.6 to 1.1 eV too narrow, and can close."], "caution": "Some of these results are doubtful; see the notes after them.", "values": {"mean_surface_energy_J_per_m2": null, "ionisation_energy_eV": null, "electron_affinity_eV": null}, "structure": {"cell": {"a": 3.518, "c": 6.852}, "sites": [["Ag", "1a", 0, 0, 0], ["Al", "1b", "1/3", "2/3", 0.4651], ["S", "1a", 0, 0, 0.6461], ["S", "1c", "2/3", "1/3", 0.2613]], "relaxed_in": "r²SCAN", "starting_structure": "a measured one from the Crystallography Open Database", "slab": {"atoms": 32, "thickness_A": 22.3, "surface_cell": {"a": 3.52, "b": 7.7, "gamma": 76.8}}}, "ground_state": {"method": "r²SCAN", "program": "dft", "energy_above_hull_meV_per_atom": 74, "magnetic_order": "none"}, "notes_on_the_results": {"notes": ["As cut, the slab has an electric field inside, from a polar cut or from charge that passes between its sides, and it wasn't relaxed. Another termination of this face needn't have one. Such a field tilts a slab's levels, and makes its energy depend on its thickness. So its figures are unreliable, and none is given as a value.", "The remaining notes are on the crystal's structure and ground state.", "The crystal lies 74 meV per atom above another structure of this formula, a measured one (COD 1509153) in space group I-42d."], "on_the_method": {"known_error": "None applies, since it gives no value."}}, "run_times": {"this_property": ["The learned potential PET-OMat, first guess at the structure, which DFT may not use (4 atoms): 8 s on 4 vCPUs (Intel Xeon).", "The learned potential PET-OMat, screening and relaxations of candidate slabs, 4 runs (at most 128 atoms): from 28 s (1 face) to 3.7 min (12 faces) on 16 vCPUs, summing to 7.4 min.", "r²SCAN single point, 10 runs: from 19 s (40 atoms, 12 k-points, cell with vacuum) to 7.1 min (64 atoms, 64 k-points, cell with vacuum) on 16 vCPUs, summing to 18 min.", "r²SCAN single point, 10 runs: from 4 s (4 atoms, 162 k-points) to 53 s (4 atoms, 2,816 k-points) on 4 vCPUs (AMD EPYC), summing to 4.0 min.", "r²SCAN relaxation in a fixed cell, 4 runs (cell with vacuum): from 51 s (28 atoms, 9 k-points, 7 steps) to 9.6 min (64 atoms, 14 k-points, 9 steps) on 16 vCPUs (AMD EPYC), summing to 16 min.", "r²SCAN single point with band energies, 2 runs (cell with vacuum): 60 s (40 atoms, 12 k-points, bands at 20 k-points) and 4.5 min (64 atoms, 16 k-points, bands at 23 k-points) on 16 vCPUs (AMD EPYC).", "r²SCAN single point with band energies, 2 runs (4 atoms, bands at 1 k-point): 2 s (108 k-points) and 2 s (196 k-points) on 4 vCPUs (AMD EPYC).", "HSE06 single point with band energies (4 atoms, 196 k-points, bands at 4 k-points): 14 s on 16 vCPUs (AMD EPYC).", "Together these used 13 vCPU-hours.", "These runs were for 5 cuts of its faces together."]}}